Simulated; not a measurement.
{"formula": "YCrOTe2", "space_group": "C2/m", "property": "magnetic moments under pressure", "method": {"name": "r²SCAN, from cells of slightly less and more volume with the shape and atoms relaxed, at 0 K", "program": "dft", "known_error": "In our tests of r²SCAN on three strongly magnetic metals, the net moment's fall with pressure was within 12% of the measured one in two of them, but three times too small in YFe₂, and in 29 crystals whose d ln m/d ln V was 1 or more, another meta-GGA found no magnetic order in half, and typically differed by a factor of two in the rest."}, "notes": ["The values leave out spin–orbit coupling.", "The remaining notes are on the crystal's structure and ground state.", "r²SCAN can give a metal moments that are too large, or that the real one lacks, and can choose the wrong order."], "values": {"log_moment_slope_with_log_volume": 0.58, "hydrostatic_bulk_modulus_GPa": 63.2}, "structure": {"cell": {"a": 11.933, "b": 3.922, "c": 9.275, "beta": 95.44}, "sites": [["Y", "4i", 0.2104, 0, 0.3466], ["Cr", "2a", 0, 0, 0], ["Cr", "2d", 0, 0.5, 0.5], ["O", "4i", 0.3342, 0, 0.5467], ["Te", "4i", 0.0595, 0, 0.7089], ["Te", "4i", 0.351, 0, 0.9316]], "relaxed_in": "r²SCAN", "starting_structure": "a calculated one, made by putting other elements into a structure from the Materials Project or the Crystallography Open Database and relaxing it with the learned potential PET-OMat"}, "ground_state": {"method": "r²SCAN", "program": "dft", "energy_above_hull_meV_per_atom": 118, "magnetic_order": "ferromagnetic"}, "notes_on_the_results": {"notes": ["With 2% less and more volume (steps of 0.02 in ln V), and the shape and atoms relaxed, in the same magnetic order, the pressure changes by +1.34 and −1.19 GPa, which is a bulk modulus of 63.2 GPa. Each 1% of volume changes a by 0.27%, b by 0.20% and c by 0.55%, and the angles too.", "The integral of the spin density's size, which is 0.79 μB per atom, changes by −1.18% when squeezed and by +1.16% when stretched, so d ln m/d ln V is 0.58. The net moment changes by −0.001 and −0.001 μB per formula unit."]}, "run_times": {"this_property": ["r²SCAN relaxation in a fixed cell, 7 runs (10 atoms, 432 k-points, spin-polarised): from 46 s (3 steps) to 81 s (4 steps) on 16 vCPUs (AMD EPYC), summing to 7.7 min."]}}